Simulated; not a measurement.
{"material": "amorphous Si₀.₈Al₀.₂N₁.₂₇ on GaN", "family": "amorphous insulators on GaN and silicon carbide", "design": {"channel": "GaN", "host": "Si", "guest": "Al", "share": 0.2, "nitrogen": 1}, "what": "one periodic stack of amorphous Si₀.₈Al₀.₂N₁.₂₇ and GaN(0001), with two interfaces", "formula": "Al13Ga120H18N207Si51", "method": "Quenched from the melt with the learned potential PET-MAD, and partly relaxed in r²SCAN with the channel's inner planes held. The barriers use this stack's line-up, HSE06 edges for the channel, and dielectric-dependent PBE0 edges for the vibrating glass. The channel is two mirrored halves, whose backs are capped with hydrogen and face each other across a gap.", "check_against_measurements": {"summary": "Barriers for holes were compared with 18 photoemission values from three groups, mostly of simple oxides on GaN. A change of insulator within one group's values was 0.63 eV off, against 1.03 eV for predicting no change, but among the metal oxides alone it was hardly better than predicting no change. Barriers for electrons failed the same check (1.6 eV off, no better than no change), and oxynitrides, the interface's own dipole and the other properties are unchecked.", "properties": {"barrier for holes": {"bar": "missed, with an error in a change of 0.63 eV, where 0.5 was allowed and predicting no change gives 1.03", "least_change_taken_as_resolved": "0.65 eV"}}, "failed": {"barrier for electrons": "an error in a change of 1.63 eV, against a bar of 0.50 and 1.60 for predicting no change"}}, "known_limit": "Against 12 measured cases on GaN and SiC, ten of this method's conduction edges were within about 0.8 eV, as often high as low. MgO's was about 3 eV too low, and that of an oxide of Al and Ti 1.5 eV too high. So a change in the barrier for electrons between insulators was no better than predicting none.", "caveats": ["By our own rule, a cell is partly crystallised if its cations' strongest Bragg peak is over half a perfect crystal's. Glassy ones have 0.15 to 0.4 of it, and some lie between.", "The hybrid's gaps of these glasses can miss those of real films by about 2 eV either way. Silica's is 9.9 eV against a measured 8.9 (Afanas'ev and Stesmans, 2000), and MgO's barriers on GaN are 2.3 eV for holes and 0.1 for electrons, against a measured 1.2 and 2.8 (Supardan and colleagues, 2019)."], "against_photoemission": "This very pair wasn't compared. In the check's Si₃N₄ on GaN, the barrier for holes is 0.53 eV above one group's measured value. This design may miss by another amount.", "quench_ps": 13.8, "partly_crystallised": false, "strongest_bragg_peak_of_the_cations": 0.236, "barriers_ev": {"electrons": 1.667, "holes": 0.083}, "r2scan_gap_at_one_k_point_ev": 0.096, "largest_force_left_ev_angstrom": 0.113, "structure_from_learned_potential": {"lattice_angstrom": [[9.567, 5.524, 0.0], [-9.567, 5.524, 0.0], [0.0, 0.0, 47.581]], "sites_fractional": [["Ga", 0.9947, 0.5017, 0.5882], ["Ga", 0.1639, 0.8278, 0.5902], ["Ga", 0.9893, 0.9989, 0.5929], ["Ga", 0.1664, 0.3395, 0.5918], ["Ga", 0.3329, 0.6669, 0.5866], ["Ga", 0.3273, 0.1572, 0.5881], ["Ga", 0.4922, 0.4928, 0.5919], ["Ga", 0.663, 0.8261, 0.5919], ["Ga", 0.4968, 0.9944, 0.5888], ["Ga", 0.6599, 0.3261, 0.5904], ["Ga", 0.8216, 0.6602, 0.5906], ["Ga", 0.8246, 0.1649, 0.5872], ["N", 0.164, 0.6652, 0.574], ["N", 0.3298, 0.9937, 0.5754], ["N", 0.1592, 0.164, 0.5787], ["N", 0.3307, 0.4964, 0.5761], ["N", 0.5041, 0.8335, 0.5753], ["N", 0.4934, 0.3276, 0.5762], ["N", 0.6574, 0.6596, 0.5766], ["N", 0.8275, 0.9948, 0.577], ["N", 0.6585, 0.1624, 0.5747], ["N", 0.8233, 0.4949, 0.5762], ["N", 0.9946, 0.8334, 0.5789], ["N", 0.9982, 0.3338, 0.5763], ["Ga", 0.1664, 0.6669, 0.5341], ["Ga", 0.3331, 0.9988, 0.5347], ["Ga", 0.165, 0.1663, 0.536], ["Ga", 0.3333, 0.4988, 0.5352], ["Ga", 0.5016, 0.834, 0.5348], ["Ga", 0.5, 0.3334, 0.5354], ["Ga", 0.665, 0.6656, 0.5357], ["Ga", 0.8325, 0.9983, 0.5355], ["Ga", 0.6653, 0.1665, 0.5344], ["Ga", 0.8317, 0.4992, 0.5352], ["Ga", 0.9996, 0.8337, 0.5363], ["Ga", 0.0008, 0.3342, 0.5352], ["N", 0.0, 0.5, 0.5216], ["N", 0.1667, 0.8333, 0.5216], ["N", 0.0, 0.0, 0.5216], ["N", 0.1667, 0.3333, 0.5216], ["N", 0.3333, 0.6667, 0.5216], ["N", 0.3333, 0.1667, 0.5216], ["N", 0.5, 0.5, 0.5216], ["N", 0.6667, 0.8333, 0.5216], ["N", 0.5, 0.0, 0.5216], ["N", 0.6667, 0.3333, 0.5216], ["N", 0.8333, 0.6667, 0.5216], ["N", 0.8333, 0.1667, 0.5216], ["Ga", 0.0, 0.5, 0.4805], ["Ga", 0.1667, 0.8333, 0.4805], ["Ga", 0.0, 0.0, 0.4805], ["Ga", 0.1667, 0.3333, 0.4805], ["Ga", 0.3333, 0.6667, 0.4805], ["Ga", 0.3333, 0.1667, 0.4805], ["Ga", 0.5, 0.5, 0.4805], ["Ga", 0.6667, 0.8333, 0.4805], ["Ga", 0.5, 0.0, 0.4805], ["Ga", 0.6667, 0.3333, 0.4805], ["Ga", 0.8333, 0.6667, 0.4805], ["Ga", 0.8333, 0.1667, 0.4805], ["N", 0.1667, 0.6667, 0.4671], ["N", 0.3333, 1.0, 0.4671], ["N", 0.1667, 0.1667, 0.4671], ["N", 0.3333, 0.5, 0.4671], ["N", 0.5, 0.8333, 0.4671], ["N", 0.5, 0.3333, 0.4671], ["N", 0.6667, 0.6667, 0.4671], ["N", 0.8333, 1.0, 0.4671], ["N", 0.6667, 0.1667, 0.4671], ["N", 0.8333, 0.5, 0.4671], ["N", 0.0, 0.8333, 0.4671], ["N", 1.0, 0.3333, 0.4671], ["Ga", 0.1667, 0.6667, 0.4259], ["Ga", 0.3333, 1.0, 0.4259], ["Ga", 0.1667, 0.1667, 0.4259], ["Ga", 0.3333, 0.5, 0.4259], ["Ga", 0.5, 0.8333, 0.4259], ["Ga", 0.5, 0.3333, 0.4259], ["Ga", 0.6667, 0.6667, 0.4259], ["Ga", 0.8333, 1.0, 0.4259], ["Ga", 0.6667, 0.1667, 0.4259], ["Ga", 0.8333, 0.5, 0.4259], ["Ga", 0.0, 0.8333, 0.4259], ["Ga", 1.0, 0.3333, 0.4259], ["N", 0.0, 0.5, 0.4125], ["N", 0.1667, 0.8333, 0.4125], ["N", 0.0, 0.0, 0.4125], ["N", 0.1667, 0.3333, 0.4125], ["N", 0.3333, 0.6667, 0.4125], ["N", 0.3333, 0.1667, 0.4125], ["N", 0.5, 0.5, 0.4125], ["N", 0.6667, 0.8333, 0.4125], ["N", 0.5, 0.0, 0.4125], ["N", 0.6667, 0.3333, 0.4125], ["N", 0.8333, 0.6667, 0.4125], ["N", 0.8333, 0.1667, 0.4125], ["Ga", 0.0, 0.5, 0.3713], ["Ga", 0.1667, 0.8333, 0.3713], ["Ga", 0.0, 0.0, 0.3713], ["Ga", 0.1667, 0.3333, 0.3713], ["Ga", 0.3333, 0.6667, 0.3713], ["Ga", 0.3333, 0.1667, 0.3713], ["Ga", 0.5, 0.5, 0.3713], ["Ga", 0.6667, 0.8333, 0.3713], ["Ga", 0.5, 0.0, 0.3713], ["Ga", 0.6667, 0.3333, 0.3713], ["Ga", 0.8333, 0.6667, 0.3713], ["Ga", 0.8333, 0.1667, 0.3713], ["N", 0.1667, 0.6667, 0.3579], ["N", 0.3333, 1.0, 0.3579], ["N", 0.1667, 0.1667, 0.3579], ["N", 0.3333, 0.5, 0.3579], ["N", 0.5, 0.8333, 0.3579], ["N", 0.5, 0.3333, 0.3579], ["N", 0.6667, 0.6667, 0.3579], ["N", 0.8333, 1.0, 0.3579], ["N", 0.6667, 0.1667, 0.3579], ["N", 0.8333, 0.5, 0.3579], ["N", 0.0, 0.8333, 0.3579], ["N", 1.0, 0.3333, 0.3579], ["H", 0.3333, 1.0, 0.3365], ["H", 0.1667, 0.1667, 0.3365], ["H", 0.3333, 0.5, 0.3365], ["H", 0.5, 0.8333, 0.3365], ["H", 0.6667, 0.6667, 0.3365], ["H", 0.6667, 0.1667, 0.3365], ["H", 0.8333, 0.5, 0.3365], ["H", 0.0, 0.8333, 0.3365], ["H", 1.0, 0.3333, 0.3365], ["Ga", 0.0019, 0.4952, 0.0029], ["Ga", 0.1671, 0.834, 0.9986], ["Ga", 0.0008, 0.9981, 0.9969], ["Ga", 0.1691, 0.3313, 0.9988], ["Ga", 0.3335, 0.6681, 0.9989], ["Ga", 0.3441, 0.163, 0.9965], ["Ga", 0.5039, 0.5037, 0.999], ["Ga", 0.6718, 0.8293, 0.9997], ["Ga", 0.5025, 0.9979, 0.0064], ["Ga", 0.6692, 0.3376, 0.0049], ["Ga", 0.8397, 0.6682, 0.0027], ["Ga", 0.8387, 0.1616, 0.0008], ["N", 0.1681, 0.669, 0.0132], ["N", 0.3346, 0.9973, 0.0134], ["N", 0.1739, 0.1632, 0.01], ["N", 0.3336, 0.5012, 0.0133], ["N", 0.5028, 0.8307, 0.013], ["N", 0.4957, 0.3318, 0.0133], ["N", 0.6702, 0.6645, 0.0143], ["N", 0.8358, 0.995, 0.0142], ["N", 0.6699, 0.1651, 0.0137], ["N", 0.8382, 0.5001, 0.0163], ["N", 0.007, 0.8387, 0.0139], ["N", 0.0026, 0.3289, 0.0148], ["Ga", 0.1672, 0.6676, 0.0544], ["Ga", 0.3314, 0.9998, 0.0551], ["Ga", 0.1672, 0.1658, 0.053], ["Ga", 0.3329, 0.4997, 0.054], ["Ga", 0.5003, 0.8308, 0.0551], ["Ga", 0.4975, 0.3332, 0.0546], ["Ga", 0.6667, 0.666, 0.0548], ["Ga", 0.8343, 0.9989, 0.0546], ["Ga", 0.6688, 0.1673, 0.0557], ["Ga", 0.8348, 0.5011, 0.0562], ["Ga", 0.0012, 0.835, 0.0545], ["Ga", 0.0009, 0.3327, 0.0551], ["N", 0.0, 0.5, 0.068], ["N", 0.1667, 0.8333, 0.068], ["N", 0.0, 0.0, 0.068], ["N", 0.1667, 0.3333, 0.068], ["N", 0.3333, 0.6667, 0.068], ["N", 0.3333, 0.1667, 0.068], ["N", 0.5, 0.5, 0.068], ["N", 0.6667, 0.8333, 0.068], ["N", 0.5, 0.0, 0.068], ["N", 0.6667, 0.3333, 0.068], ["N", 0.8333, 0.6667, 0.068], ["N", 0.8333, 0.1667, 0.068], ["Ga", 0.0, 0.5, 0.1092], ["Ga", 0.1667, 0.8333, 0.1092], ["Ga", 0.0, 0.0, 0.1092], ["Ga", 0.1667, 0.3333, 0.1092], ["Ga", 0.3333, 0.6667, 0.1092], ["Ga", 0.3333, 0.1667, 0.1092], ["Ga", 0.5, 0.5, 0.1092], ["Ga", 0.6667, 0.8333, 0.1092], ["Ga", 0.5, 0.0, 0.1092], ["Ga", 0.6667, 0.3333, 0.1092], ["Ga", 0.8333, 0.6667, 0.1092], ["Ga", 0.8333, 0.1667, 0.1092], ["N", 0.1667, 0.6667, 0.1226], ["N", 0.3333, 1.0, 0.1226], ["N", 0.1667, 0.1667, 0.1226], ["N", 0.3333, 0.5, 0.1226], ["N", 0.5, 0.8333, 0.1226], ["N", 0.5, 0.3333, 0.1226], ["N", 0.6667, 0.6667, 0.1226], ["N", 0.8333, 1.0, 0.1226], ["N", 0.6667, 0.1667, 0.1226], ["N", 0.8333, 0.5, 0.1226], ["N", 0.0, 0.8333, 0.1226], ["N", 1.0, 0.3333, 0.1226], ["Ga", 0.1667, 0.6667, 0.1638], ["Ga", 0.3333, 1.0, 0.1638], ["Ga", 0.1667, 0.1667, 0.1638], ["Ga", 0.3333, 0.5, 0.1638], ["Ga", 0.5, 0.8333, 0.1638], ["Ga", 0.5, 0.3333, 0.1638], ["Ga", 0.6667, 0.6667, 0.1638], ["Ga", 0.8333, 1.0, 0.1638], ["Ga", 0.6667, 0.1667, 0.1638], ["Ga", 0.8333, 0.5, 0.1638], ["Ga", 0.0, 0.8333, 0.1638], ["Ga", 1.0, 0.3333, 0.1638], ["N", 0.0, 0.5, 0.1772], ["N", 0.1667, 0.8333, 0.1772], ["N", 0.0, 0.0, 0.1772], ["N", 0.1667, 0.3333, 0.1772], ["N", 0.3333, 0.6667, 0.1772], ["N", 0.3333, 0.1667, 0.1772], ["N", 0.5, 0.5, 0.1772], ["N", 0.6667, 0.8333, 0.1772], ["N", 0.5, 0.0, 0.1772], ["N", 0.6667, 0.3333, 0.1772], ["N", 0.8333, 0.6667, 0.1772], ["N", 0.8333, 0.1667, 0.1772], ["Ga", 0.0, 0.5, 0.2183], ["Ga", 0.1667, 0.8333, 0.2183], ["Ga", 0.0, 0.0, 0.2183], ["Ga", 0.1667, 0.3333, 0.2183], ["Ga", 0.3333, 0.6667, 0.2183], ["Ga", 0.3333, 0.1667, 0.2183], ["Ga", 0.5, 0.5, 0.2183], ["Ga", 0.6667, 0.8333, 0.2183], ["Ga", 0.5, 0.0, 0.2183], ["Ga", 0.6667, 0.3333, 0.2183], ["Ga", 0.8333, 0.6667, 0.2183], ["Ga", 0.8333, 0.1667, 0.2183], ["N", 0.1667, 0.6667, 0.2318], ["N", 0.3333, 1.0, 0.2318], ["N", 0.1667, 0.1667, 0.2318], ["N", 0.3333, 0.5, 0.2318], ["N", 0.5, 0.8333, 0.2318], ["N", 0.5, 0.3333, 0.2318], ["N", 0.6667, 0.6667, 0.2318], ["N", 0.8333, 1.0, 0.2318], ["N", 0.6667, 0.1667, 0.2318], ["N", 0.8333, 0.5, 0.2318], ["N", 0.0, 0.8333, 0.2318], ["N", 1.0, 0.3333, 0.2318], ["H", 0.3333, 1.0, 0.2532], ["H", 0.1667, 0.1667, 0.2532], ["H", 0.3333, 0.5, 0.2532], ["H", 0.5, 0.8333, 0.2532], ["H", 0.6667, 0.6667, 0.2532], ["H", 0.6667, 0.1667, 0.2532], ["H", 0.8333, 0.5, 0.2532], ["H", 0.0, 0.8333, 0.2532], ["H", 1.0, 0.3333, 0.2532], ["Si", 0.8205, 0.3347, 0.9077], ["N", 0.2589, 0.9956, 0.9025], ["N", 0.3619, 0.1272, 0.7248], ["Si", 0.276, 0.0638, 0.8185], ["Si", 0.3565, 0.5641, 0.7877], ["N", 0.4672, 0.4348, 0.6302], ["Al", 0.8336, 0.5874, 0.7548], ["Al", 0.4996, 0.9704, 0.6902], ["N", 0.6593, 0.4877, 0.7756], ["Al", 0.7226, 0.0104, 0.7296], ["N", 0.3181, 0.4809, 0.6805], ["Si", 0.3755, 0.7522, 0.9263], ["N", 0.7629, 0.5552, 0.8685], ["N", 0.6051, 0.6598, 0.7429], ["Al", 0.5784, 0.2952, 0.7981], ["Si", 0.6612, 0.1532, 0.6423], ["N", 0.5018, 0.9873, 0.6319], ["N", 0.5565, 0.0388, 0.8755], ["Si", 0.3247, 0.646, 0.6909], ["N", 0.4569, 0.9299, 0.9296], ["N", 0.1436, 0.3213, 0.6332], ["N", 0.9578, 0.7716, 0.9121], ["N", 0.534, 0.2758, 0.8721], ["Al", 0.3911, 0.0882, 0.8754], ["N", 0.0762, 0.885, 0.7188], ["Si", 0.91, 0.5897, 0.8466], ["N", 0.1636, 0.8417, 0.9558], ["N", 0.5249, 0.9516, 0.7293], ["Si", 0.6013, 0.6851, 0.9411], ["Si", 0.8107, 0.6178, 0.9024], ["Si", 0.9573, 0.8297, 0.8026], ["N", 0.8238, 0.4844, 0.9186], ["N", 0.3381, 0.6856, 0.6255], ["N", 0.5731, 0.4345, 0.8248], ["Al", 0.0841, 0.8715, 0.8852], ["Si", 0.5782, 0.4437, 0.8601], ["N", 0.969, 0.3276, 0.9147], ["Si", 0.4475, 0.2769, 0.7077], ["Si", 0.0248, 0.0905, 0.8422], ["N", 0.3362, 0.9816, 0.6791], ["Si", 0.7287, 0.7285, 0.6527], ["Si", 0.6628, 0.091, 0.8004], ["Si", 0.1842, 0.6709, 0.639], ["Si", 0.8379, 0.1873, 0.6937], ["Si", 0.3326, 0.5579, 0.8522], ["Al", 0.335, 0.3247, 0.808], ["Si", 0.9288, 0.623, 0.6444], ["N", 0.8723, 0.1534, 0.962], ["N", 0.3646, 0.7392, 0.8573], ["N", 0.3746, 0.4337, 0.7735], ["N", 0.0233, 0.0625, 0.7626], ["N", 0.0148, 0.5592, 0.6258], ["N", 0.9791, 0.0542, 0.6391], ["Si", 0.3326, 0.9797, 0.6431], ["N", 0.6002, 0.94, 0.8222], ["N", 0.4441, 0.3113, 0.6742], ["Si", 0.61, 0.0266, 0.9098], ["N", 0.3119, 0.4905, 0.8196], ["Si", 0.8236, 0.94, 0.8836], ["Si", 0.6874, 0.581, 0.8068], ["N", 0.4951, 0.542, 0.9608], ["Al", 0.1775, 0.1587, 0.646], ["Si", 0.1541, 0.4226, 0.6645], ["Al", 0.3235, 0.507, 0.9498], ["N", 0.1586, 0.6564, 0.7963], ["N", 0.6406, 0.7974, 0.6327], ["N", 0.3247, 0.1322, 0.63], ["Si", 0.2258, 0.0148, 0.6997], ["N", 0.1957, 0.1563, 0.8326], ["Al", 0.014, 0.336, 0.8773], ["N", 0.8963, 0.4674, 0.7674], ["N", 0.6842, 0.8396, 0.9599], ["N", 0.1756, 0.5864, 0.6698], ["Si", 0.2013, 0.8147, 0.787], ["Si", 0.3874, 0.7945, 0.7451], ["Si", 0.1932, 0.661, 0.8748], ["Si", 0.5243, 0.488, 0.7558], ["N", 0.9836, 0.4758, 0.962], ["N", 0.8767, 0.6619, 0.9642], ["N", 0.9853, 0.2873, 0.6733], ["N", 0.4108, 0.124, 0.9571], ["N", 0.8154, 0.2061, 0.7283], ["N", 0.8164, 0.3101, 0.873], ["Si", 0.4805, 0.2901, 0.6397], ["N", 0.9949, 0.669, 0.6755], ["Si", 0.4538, 0.4738, 0.6649], ["Al", 0.4581, 0.0626, 0.7492], ["N", 0.9613, 0.2057, 0.848], ["Si", 0.9866, 0.8173, 0.9463], ["Si", 0.6968, 0.8518, 0.8272], ["N", 0.2174, 0.6947, 0.9104], ["Si", 0.9971, 0.5308, 0.7952], ["N", 0.8061, 0.6552, 0.6308], ["N", 0.2962, 0.6611, 0.7246], ["N", 0.684, 0.2144, 0.8265], ["Si", 0.8387, 0.4992, 0.9539], ["Si", 0.6157, 0.7675, 0.7696], ["Al", 0.8054, 0.2798, 0.7597], ["N", 0.3039, 0.6637, 0.9584], ["N", 0.924, 0.7775, 0.7683], ["N", 0.7629, 0.9926, 0.9116], ["N", 0.9693, 0.9593, 0.9563], ["N", 0.7281, 0.9428, 0.7662], ["N", 0.8657, 0.6666, 0.8188], ["N", 0.6862, 0.8179, 0.864], ["N", 0.4825, 0.6924, 0.9156], ["N", 0.3606, 0.9966, 0.8407], ["N", 0.6821, 0.3666, 0.966], ["Si", 0.4605, 0.9142, 0.8467], ["Si", 0.9405, 0.7471, 0.697], ["N", 0.6129, 0.1691, 0.7741], ["N", 0.6802, 0.6535, 0.9123], ["Si", 0.9611, 0.204, 0.6408], ["N", 0.1623, 0.3533, 0.9591], ["N", 0.6233, 0.2803, 0.6305], ["N", 0.8644, 0.8226, 0.6767], ["N", 0.4621, 0.7972, 0.6767], ["Si", 0.4907, 0.8059, 0.6417], ["N", 0.8519, 0.1827, 0.7945], ["Si", 0.6513, 0.5993, 0.712], ["N", 0.8139, 0.6302, 0.7189], ["Si", 0.0005, 0.3168, 0.9488], ["Si", 0.8897, 0.047, 0.7816], ["N", 0.5367, 0.4258, 0.7242], ["N", 0.4736, 0.5293, 0.868], ["Si", 0.0103, 0.9224, 0.7476], ["N", 0.3239, 0.8927, 0.7637], ["N", 0.1976, 0.832, 0.6301], ["N", 0.811, 0.1768, 0.6263], ["N", 0.6091, 0.61, 0.6777], ["N", 0.1364, 0.0822, 0.6816], ["N", 0.4438, 0.7295, 0.7748], ["N", 0.0629, 0.7003, 0.8645], ["N", 0.6719, 0.1341, 0.6777], ["N", 0.3891, 0.1933, 0.7976], ["N", 0.8438, 0.0322, 0.6977], ["Si", 0.3151, 0.9729, 0.9346], ["Al", 0.1334, 0.6488, 0.945], ["Si", 0.8719, 0.2749, 0.8286], ["Si", 0.9508, 0.9991, 0.6766], ["Si", 0.8306, 0.991, 0.9474], ["N", 0.6674, 0.1936, 0.923], ["N", 0.986, 0.9842, 0.8726], ["N", 0.8924, 0.9564, 0.8158], ["N", 0.9348, 0.4564, 0.8273], ["Si", 0.575, 0.6732, 0.8876], ["N", 0.1376, 0.9061, 0.8052], ["Si", 0.6489, 0.2181, 0.8616], ["N", 0.1772, 0.4967, 0.8701], ["N", 0.6489, 0.7157, 0.8035], ["Si", 0.5772, 0.229, 0.947]]}, "structure_after_r2scan": {"lattice_angstrom": [[9.567, 5.524, 0.0], [-9.567, 5.524, 0.0], [0.0, 0.0, 47.581]], "sites_fractional": [["Ga", 0.996, 0.5027, 0.5882], ["Ga", 0.165, 0.8287, 0.5901], ["Ga", 0.9903, 0.0002, 0.5931], ["Ga", 0.1669, 0.34, 0.5914], ["Ga", 0.3338, 0.6682, 0.5866], ["Ga", 0.3288, 0.1584, 0.5881], ["Ga", 0.4934, 0.4936, 0.5918], ["Ga", 0.6639, 0.8265, 0.5917], ["Ga", 0.498, 0.9951, 0.5888], ["Ga", 0.6607, 0.3267, 0.5899], ["Ga", 0.8229, 0.6608, 0.5907], ["Ga", 0.8257, 0.1656, 0.587], ["N", 0.1651, 0.6665, 0.5739], ["N", 0.3311, 0.9948, 0.5753], ["N", 0.1608, 0.1653, 0.5785], ["N", 0.3319, 0.4975, 0.5761], ["N", 0.5053, 0.8347, 0.5751], ["N", 0.4945, 0.3285, 0.576], ["N", 0.6587, 0.6603, 0.5765], ["N", 0.8286, 0.9959, 0.5769], ["N", 0.6595, 0.1631, 0.5745], ["N", 0.8245, 0.4956, 0.576], ["N", 0.9959, 0.8343, 0.5788], ["N", 0.9991, 0.3345, 0.5761], ["Ga", 0.1666, 0.6671, 0.5342], ["Ga", 0.3333, 0.9989, 0.5348], ["Ga", 0.165, 0.1663, 0.5361], ["Ga", 0.3335, 0.499, 0.5353], ["Ga", 0.5018, 0.8343, 0.5348], ["Ga", 0.5, 0.3335, 0.5354], ["Ga", 0.6651, 0.6656, 0.5357], ["Ga", 0.8326, 0.9983, 0.5356], ["Ga", 0.6652, 0.1665, 0.5344], ["Ga", 0.8317, 0.4994, 0.5353], ["Ga", 0.9996, 0.8339, 0.5365], ["Ga", 0.001, 0.3344, 0.5352], ["N", 0.0, 0.5, 0.5216], ["N", 0.1667, 0.8333, 0.5216], ["N", 0.0, 0.0, 0.5216], ["N", 0.1667, 0.3333, 0.5216], ["N", 0.3333, 0.6667, 0.5216], ["N", 0.3333, 0.1667, 0.5216], ["N", 0.5, 0.5, 0.5216], ["N", 0.6667, 0.8333, 0.5216], ["N", 0.5, 0.0, 0.5216], ["N", 0.6667, 0.3333, 0.5216], ["N", 0.8333, 0.6667, 0.5216], ["N", 0.8333, 0.1667, 0.5216], ["Ga", 0.0, 0.5, 0.4805], ["Ga", 0.1667, 0.8333, 0.4805], ["Ga", 0.0, 0.0, 0.4805], ["Ga", 0.1667, 0.3333, 0.4805], ["Ga", 0.3333, 0.6667, 0.4805], ["Ga", 0.3333, 0.1667, 0.4805], ["Ga", 0.5, 0.5, 0.4805], ["Ga", 0.6667, 0.8333, 0.4805], ["Ga", 0.5, 0.0, 0.4805], ["Ga", 0.6667, 0.3333, 0.4805], ["Ga", 0.8333, 0.6667, 0.4805], ["Ga", 0.8333, 0.1667, 0.4805], ["N", 0.1667, 0.6667, 0.4671], ["N", 0.3333, 1.0, 0.4671], ["N", 0.1667, 0.1667, 0.4671], ["N", 0.3333, 0.5, 0.4671], ["N", 0.5, 0.8333, 0.4671], ["N", 0.5, 0.3333, 0.4671], ["N", 0.6667, 0.6667, 0.4671], ["N", 0.8333, 1.0, 0.4671], ["N", 0.6667, 0.1667, 0.4671], ["N", 0.8333, 0.5, 0.4671], ["N", 0.0, 0.8333, 0.4671], ["N", 1.0, 0.3333, 0.4671], ["Ga", 0.1667, 0.6667, 0.4259], ["Ga", 0.3333, 1.0, 0.4259], ["Ga", 0.1667, 0.1667, 0.4259], ["Ga", 0.3333, 0.5, 0.4259], ["Ga", 0.5, 0.8333, 0.4259], ["Ga", 0.5, 0.3333, 0.4259], ["Ga", 0.6667, 0.6667, 0.4259], ["Ga", 0.8333, 1.0, 0.4259], ["Ga", 0.6667, 0.1667, 0.4259], ["Ga", 0.8333, 0.5, 0.4259], ["Ga", 0.0, 0.8333, 0.4259], ["Ga", 1.0, 0.3333, 0.4259], ["N", 0.0, 0.5, 0.4125], ["N", 0.1667, 0.8333, 0.4125], ["N", 0.0, 0.0, 0.4125], ["N", 0.1667, 0.3333, 0.4125], ["N", 0.3333, 0.6667, 0.4125], ["N", 0.3333, 0.1667, 0.4125], ["N", 0.5, 0.5, 0.4125], ["N", 0.6667, 0.8333, 0.4125], ["N", 0.5, 0.0, 0.4125], ["N", 0.6667, 0.3333, 0.4125], ["N", 0.8333, 0.6667, 0.4125], ["N", 0.8333, 0.1667, 0.4125], ["Ga", 0.0, 0.5, 0.3713], ["Ga", 0.1667, 0.8333, 0.3713], ["Ga", 0.0, 0.0, 0.3713], ["Ga", 0.1667, 0.3333, 0.3713], ["Ga", 0.3333, 0.6667, 0.3713], ["Ga", 0.3333, 0.1667, 0.3713], ["Ga", 0.5, 0.5, 0.3713], ["Ga", 0.6667, 0.8333, 0.3713], ["Ga", 0.5, 0.0, 0.3713], ["Ga", 0.6667, 0.3333, 0.3713], ["Ga", 0.8333, 0.6667, 0.3713], ["Ga", 0.8333, 0.1667, 0.3713], ["N", 0.1667, 0.6667, 0.3579], ["N", 0.3333, 1.0, 0.3579], ["N", 0.1667, 0.1667, 0.3579], ["N", 0.3333, 0.5, 0.3579], ["N", 0.5, 0.8333, 0.3579], ["N", 0.5, 0.3333, 0.3579], ["N", 0.6667, 0.6667, 0.3579], ["N", 0.8333, 1.0, 0.3579], ["N", 0.6667, 0.1667, 0.3579], ["N", 0.8333, 0.5, 0.3579], ["N", 0.0, 0.8333, 0.3579], ["N", 1.0, 0.3333, 0.3579], ["H", 0.3333, 1.0, 0.3365], ["H", 0.1667, 0.1667, 0.3365], ["H", 0.3333, 0.5, 0.3365], ["H", 0.5, 0.8333, 0.3365], ["H", 0.6667, 0.6667, 0.3365], ["H", 0.6667, 0.1667, 0.3365], ["H", 0.8333, 0.5, 0.3365], ["H", 0.0, 0.8333, 0.3365], ["H", 1.0, 0.3333, 0.3365], ["Ga", 0.0025, 0.4977, 0.0027], ["Ga", 0.1679, 0.8371, 0.9984], ["Ga", 0.0009, 0.0002, 0.9968], ["Ga", 0.1695, 0.3339, 0.9986], ["Ga", 0.3342, 0.6713, 0.9989], ["Ga", 0.3448, 0.1657, 0.9963], ["Ga", 0.5051, 0.5071, 0.9986], ["Ga", 0.6725, 0.8324, 0.9995], ["Ga", 0.5037, 0.0008, 0.0051], ["Ga", 0.6697, 0.3405, 0.0047], ["Ga", 0.8404, 0.6711, 0.0025], ["Ga", 0.8399, 0.1643, 0.0006], ["N", 0.1685, 0.6716, 0.0131], ["N", 0.3354, 0.9995, 0.0132], ["N", 0.1741, 0.1656, 0.0099], ["N", 0.3346, 0.5038, 0.013], ["N", 0.5037, 0.8335, 0.013], ["N", 0.4964, 0.3345, 0.0133], ["N", 0.6711, 0.6674, 0.0142], ["N", 0.8369, 0.9979, 0.0142], ["N", 0.6711, 0.1681, 0.0135], ["N", 0.8392, 0.5032, 0.0162], ["N", 0.0077, 0.8412, 0.0138], ["N", 0.0037, 0.3318, 0.0147], ["Ga", 0.1672, 0.668, 0.0544], ["Ga", 0.3316, 0.9999, 0.0548], ["Ga", 0.1673, 0.166, 0.0529], ["Ga", 0.3331, 0.5001, 0.0539], ["Ga", 0.5004, 0.8315, 0.0549], ["Ga", 0.4972, 0.3335, 0.0545], ["Ga", 0.6667, 0.6663, 0.0547], ["Ga", 0.8344, 0.9991, 0.0545], ["Ga", 0.6686, 0.1672, 0.0555], ["Ga", 0.8349, 0.5014, 0.0562], ["Ga", 0.0015, 0.8355, 0.0545], ["Ga", 0.001, 0.333, 0.0551], ["N", 0.0, 0.5, 0.068], ["N", 0.1667, 0.8333, 0.068], ["N", 0.0, 0.0, 0.068], ["N", 0.1667, 0.3333, 0.068], ["N", 0.3333, 0.6667, 0.068], ["N", 0.3333, 0.1667, 0.068], ["N", 0.5, 0.5, 0.068], ["N", 0.6667, 0.8333, 0.068], ["N", 0.5, 0.0, 0.068], ["N", 0.6667, 0.3333, 0.068], ["N", 0.8333, 0.6667, 0.068], ["N", 0.8333, 0.1667, 0.068], ["Ga", 0.0, 0.5, 0.1092], ["Ga", 0.1667, 0.8333, 0.1092], ["Ga", 0.0, 0.0, 0.1092], ["Ga", 0.1667, 0.3333, 0.1092], ["Ga", 0.3333, 0.6667, 0.1092], ["Ga", 0.3333, 0.1667, 0.1092], ["Ga", 0.5, 0.5, 0.1092], ["Ga", 0.6667, 0.8333, 0.1092], ["Ga", 0.5, 0.0, 0.1092], ["Ga", 0.6667, 0.3333, 0.1092], ["Ga", 0.8333, 0.6667, 0.1092], ["Ga", 0.8333, 0.1667, 0.1092], ["N", 0.1667, 0.6667, 0.1226], ["N", 0.3333, 1.0, 0.1226], ["N", 0.1667, 0.1667, 0.1226], ["N", 0.3333, 0.5, 0.1226], ["N", 0.5, 0.8333, 0.1226], ["N", 0.5, 0.3333, 0.1226], ["N", 0.6667, 0.6667, 0.1226], ["N", 0.8333, 1.0, 0.1226], ["N", 0.6667, 0.1667, 0.1226], ["N", 0.8333, 0.5, 0.1226], ["N", 0.0, 0.8333, 0.1226], ["N", 1.0, 0.3333, 0.1226], ["Ga", 0.1667, 0.6667, 0.1638], ["Ga", 0.3333, 1.0, 0.1638], ["Ga", 0.1667, 0.1667, 0.1638], ["Ga", 0.3333, 0.5, 0.1638], ["Ga", 0.5, 0.8333, 0.1638], ["Ga", 0.5, 0.3333, 0.1638], ["Ga", 0.6667, 0.6667, 0.1638], ["Ga", 0.8333, 1.0, 0.1638], ["Ga", 0.6667, 0.1667, 0.1638], ["Ga", 0.8333, 0.5, 0.1638], ["Ga", 0.0, 0.8333, 0.1638], ["Ga", 1.0, 0.3333, 0.1638], ["N", 0.0, 0.5, 0.1772], ["N", 0.1667, 0.8333, 0.1772], ["N", 0.0, 0.0, 0.1772], ["N", 0.1667, 0.3333, 0.1772], ["N", 0.3333, 0.6667, 0.1772], ["N", 0.3333, 0.1667, 0.1772], ["N", 0.5, 0.5, 0.1772], ["N", 0.6667, 0.8333, 0.1772], ["N", 0.5, 0.0, 0.1772], ["N", 0.6667, 0.3333, 0.1772], ["N", 0.8333, 0.6667, 0.1772], ["N", 0.8333, 0.1667, 0.1772], ["Ga", 0.0, 0.5, 0.2183], ["Ga", 0.1667, 0.8333, 0.2183], ["Ga", 0.0, 0.0, 0.2183], ["Ga", 0.1667, 0.3333, 0.2183], ["Ga", 0.3333, 0.6667, 0.2183], ["Ga", 0.3333, 0.1667, 0.2183], ["Ga", 0.5, 0.5, 0.2183], ["Ga", 0.6667, 0.8333, 0.2183], ["Ga", 0.5, 0.0, 0.2183], ["Ga", 0.6667, 0.3333, 0.2183], ["Ga", 0.8333, 0.6667, 0.2183], ["Ga", 0.8333, 0.1667, 0.2183], ["N", 0.1667, 0.6667, 0.2318], ["N", 0.3333, 1.0, 0.2318], ["N", 0.1667, 0.1667, 0.2318], ["N", 0.3333, 0.5, 0.2318], ["N", 0.5, 0.8333, 0.2318], ["N", 0.5, 0.3333, 0.2318], ["N", 0.6667, 0.6667, 0.2318], ["N", 0.8333, 1.0, 0.2318], ["N", 0.6667, 0.1667, 0.2318], ["N", 0.8333, 0.5, 0.2318], ["N", 0.0, 0.8333, 0.2318], ["N", 1.0, 0.3333, 0.2318], ["H", 0.3333, 1.0, 0.2532], ["H", 0.1667, 0.1667, 0.2532], ["H", 0.3333, 0.5, 0.2532], ["H", 0.5, 0.8333, 0.2532], ["H", 0.6667, 0.6667, 0.2532], ["H", 0.6667, 0.1667, 0.2532], ["H", 0.8333, 0.5, 0.2532], ["H", 0.0, 0.8333, 0.2532], ["H", 1.0, 0.3333, 0.2532], ["Si", 0.8219, 0.3397, 0.9082], ["N", 0.2615, 0.0003, 0.9019], ["N", 0.3645, 0.1304, 0.7245], ["Si", 0.2779, 0.0704, 0.8184], ["Si", 0.361, 0.5703, 0.7879], ["N", 0.4694, 0.4366, 0.6302], ["Al", 0.8373, 0.5918, 0.7546], ["Al", 0.5013, 0.9732, 0.6903], ["N", 0.6621, 0.4919, 0.7754], ["Al", 0.724, 0.0134, 0.7293], ["N", 0.3211, 0.4827, 0.6802], ["Si", 0.3773, 0.7563, 0.9263], ["N", 0.7662, 0.5619, 0.8684], ["N", 0.6069, 0.6643, 0.7427], ["Al", 0.5802, 0.3017, 0.7978], ["Si", 0.663, 0.1558, 0.6423], ["N", 0.5044, 0.9903, 0.6313], ["N", 0.5597, 0.0449, 0.8754], ["Si", 0.3267, 0.6485, 0.6909], ["N", 0.4575, 0.9341, 0.9292], ["N", 0.1446, 0.3246, 0.6328], ["N", 0.9588, 0.7769, 0.9118], ["N", 0.5369, 0.2806, 0.8717], ["Al", 0.3959, 0.0933, 0.8752], ["N", 0.0786, 0.8876, 0.718], ["Si", 0.9131, 0.5952, 0.8465], ["N", 0.1636, 0.8446, 0.9554], ["N", 0.5269, 0.9548, 0.7291], ["Si", 0.6027, 0.689, 0.9408], ["Si", 0.8117, 0.6223, 0.9024], ["Si", 0.9608, 0.8343, 0.8023], ["N", 0.8238, 0.4888, 0.9187], ["N", 0.3401, 0.6905, 0.6252], ["N", 0.577, 0.4399, 0.8246], ["Al", 0.0851, 0.8778, 0.8848], ["Si", 0.5808, 0.449, 0.8599], ["N", 0.9714, 0.3335, 0.9146], ["Si", 0.4507, 0.2813, 0.7079], ["Si", 0.0257, 0.0956, 0.842], ["N", 0.3392, 0.9859, 0.6788], ["Si", 0.7311, 0.7307, 0.6527], ["Si", 0.6647, 0.0966, 0.8003], ["Si", 0.1851, 0.6738, 0.6393], ["Si", 0.839, 0.1904, 0.6936], ["Si", 0.3334, 0.5626, 0.8522], ["Al", 0.337, 0.3308, 0.808], ["Si", 0.9266, 0.6207, 0.6447], ["N", 0.8737, 0.1579, 0.9618], ["N", 0.3659, 0.7446, 0.8571], ["N", 0.3777, 0.4398, 0.7735], ["N", 0.0236, 0.0647, 0.7616], ["N", 0.016, 0.5632, 0.6254], ["N", 0.9813, 0.0566, 0.6383], ["Si", 0.335, 0.9821, 0.6431], ["N", 0.6021, 0.9449, 0.8219], ["N", 0.4533, 0.3165, 0.6743], ["Si", 0.6121, 0.0308, 0.9098], ["N", 0.3148, 0.496, 0.8197], ["Si", 0.8264, 0.9433, 0.8837], ["Si", 0.6904, 0.586, 0.8066], ["N", 0.4965, 0.5451, 0.9603], ["Al", 0.1789, 0.1611, 0.6459], ["Si", 0.1568, 0.4248, 0.6646], ["Al", 0.3249, 0.5112, 0.9502], ["N", 0.1592, 0.6618, 0.7955], ["N", 0.6418, 0.7983, 0.6323], ["N", 0.3273, 0.135, 0.6298], ["Si", 0.2286, 0.0187, 0.6994], ["N", 0.1956, 0.1621, 0.8318], ["Al", 0.012, 0.3422, 0.8767], ["N", 0.899, 0.4712, 0.7673], ["N", 0.6859, 0.8436, 0.9597], ["N", 0.1792, 0.5881, 0.6694], ["Si", 0.2046, 0.8212, 0.787], ["Si", 0.3889, 0.7971, 0.745], ["Si", 0.1954, 0.6672, 0.8747], ["Si", 0.5267, 0.4931, 0.7558], ["N", 0.9846, 0.4803, 0.9618], ["N", 0.8765, 0.6662, 0.9639], ["N", 0.987, 0.2899, 0.6729], ["N", 0.4106, 0.1276, 0.9567], ["N", 0.8154, 0.2092, 0.728], ["N", 0.8187, 0.318, 0.8736], ["Si", 0.4835, 0.2927, 0.6398], ["N", 0.9937, 0.6651, 0.6755], ["Si", 0.4574, 0.4765, 0.6653], ["Al", 0.4611, 0.0655, 0.7489], ["N", 0.9608, 0.2097, 0.8477], ["Si", 0.9878, 0.8213, 0.9461], ["Si", 0.6993, 0.8574, 0.8268], ["N", 0.219, 0.6974, 0.9104], ["Si", 0.9981, 0.537, 0.7952], ["N", 0.8059, 0.6552, 0.6306], ["N", 0.2977, 0.6657, 0.7242], ["N", 0.6898, 0.2202, 0.8265], ["Si", 0.839, 0.5033, 0.954], ["Si", 0.6176, 0.772, 0.7694], ["Al", 0.8079, 0.2833, 0.7597], ["N", 0.3059, 0.6679, 0.9585], ["N", 0.9279, 0.7811, 0.7681], ["N", 0.7648, 0.997, 0.9115], ["N", 0.9703, 0.9631, 0.9561], ["N", 0.7309, 0.9466, 0.7658], ["N", 0.8691, 0.6699, 0.8182], ["N", 0.6889, 0.8241, 0.8638], ["N", 0.4852, 0.698, 0.9155], ["N", 0.365, 0.0036, 0.8404], ["N", 0.682, 0.3709, 0.9659], ["Si", 0.4634, 0.9202, 0.8466], ["Si", 0.943, 0.748, 0.6966], ["N", 0.6143, 0.1737, 0.774], ["N", 0.6818, 0.6591, 0.9118], ["Si", 0.9626, 0.2058, 0.6408], ["N", 0.1636, 0.3573, 0.9588], ["N", 0.625, 0.282, 0.6298], ["N", 0.869, 0.8256, 0.6761], ["N", 0.463, 0.8004, 0.6764], ["Si", 0.4927, 0.8082, 0.6416], ["N", 0.8544, 0.1876, 0.7937], ["Si", 0.6546, 0.6046, 0.712], ["N", 0.8164, 0.634, 0.7187], ["Si", 0.0017, 0.3214, 0.9487], ["Si", 0.892, 0.0504, 0.7811], ["N", 0.5383, 0.4305, 0.7241], ["N", 0.4761, 0.5353, 0.8677], ["Si", 0.0134, 0.9246, 0.7471], ["N", 0.3256, 0.8969, 0.7633], ["N", 0.2004, 0.8356, 0.6298], ["N", 0.8131, 0.1799, 0.626], ["N", 0.6122, 0.6139, 0.6776], ["N", 0.1392, 0.0863, 0.6813], ["N", 0.4465, 0.734, 0.7745], ["N", 0.067, 0.7085, 0.864], ["N", 0.6728, 0.1375, 0.6774], ["N", 0.3911, 0.1997, 0.7975], ["N", 0.8421, 0.0342, 0.6969], ["Si", 0.3155, 0.9766, 0.9341], ["Al", 0.1356, 0.6532, 0.9452], ["Si", 0.8754, 0.28, 0.8275], ["Si", 0.9521, 0.0013, 0.6767], ["Si", 0.8317, 0.9955, 0.9473], ["N", 0.6691, 0.1971, 0.9232], ["N", 0.9878, 0.9868, 0.8721], ["N", 0.894, 0.9614, 0.8154], ["N", 0.9374, 0.4616, 0.8273], ["Si", 0.5768, 0.6792, 0.8872], ["N", 0.1406, 0.9129, 0.8049], ["Si", 0.6537, 0.2248, 0.8615], ["N", 0.1765, 0.5024, 0.8694], ["N", 0.6516, 0.7206, 0.8033], ["Si", 0.5785, 0.2311, 0.9473]]}, "definitions": "The barrier for holes is the channel's valence edge less the insulator's, and that for electrons is the insulator's conduction edge less the channel's. By our own rule, the glass's valence edge passes over one filled level for every 20 anions, which in oxides usually puts it 0.2 to 0.7 eV under the highest, and with nitrogen can put it further. Its conduction edge passes over up to as many empty levels that are spread over fewer than ten atoms.", "run_times": ["r²SCAN and HSE06 on the channel's crystal (4 atoms): 11 s on 16 vCPUs (Intel Xeon).", "melt, quench and vibrations of the glass with PET-MAD, 6 runs (136 atoms): 3,605 to 3,691 s each on 4 vCPUs (AMD EPYC).", "r²SCAN relaxation of the glass in the DFT code, 5 runs (136 atoms): 85 to 642 s each on 16 vCPUs (AMD EPYC, Intel Xeon).", "levels of the glass in the DFT code, once with HSE06 and twice with dielectric-dependent PBE0, 5 runs (136 atoms): 170 to 253 s each on 16 vCPUs (AMD EPYC).", "r²SCAN relaxation of the glass in the DFT code, with no result: 170 s on 16 vCPUs (AMD EPYC).", "melt and quench of the insulator on the channel with PET-MAD, 10 runs (319 atoms): 1,586 to 2,080 s each on 16 vCPUs (AMD EPYC).", "r²SCAN relaxation of the stack in the DFT code, 10 runs (409 atoms): 298 to 858 s each on 16 vCPUs (Intel Xeon)."]}